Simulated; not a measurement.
{"formula": "VIr6Al5", "space_group": "Immm", "property": "magnetic ground state among collinear orders", "method": {"name": "r²SCAN", "program": "dft", "known_error": "On metals of V to Ni other than oxides and halides in our tests, it told rightly whether a magnet has a net moment or is an antiferromagnet in 82 of 96, made strong magnets' net moments 14% too large on average, and gave moments to 13 of 22 that have no magnetic order. Its competing phases and elements may have used any of our builds. Put on one zero, their energies agreed within 0.13 meV per atom in nine of ten, but about one magnetic run in fifty ended in another state."}, "notes": ["The moments are spins alone, and a site's is that within a sphere whose radius is about 0.4 of its atom's shortest bond.", "The values with spin–orbit coupling rest on a further run, with no atom moved and the spins started along c. All the others leave it out.", "Plain r²SCAN's moments in the antiferromagnetic metals that we tested were about right where the measured ones are large, but 1 to 2 μB too high where those are about 2 μB or less. Plain r²SCAN also gives moments, small or large, to many metals that have no magnetic order."], "caution": "Some of these results are doubtful; see the notes after them.", "values": {"magnetic_order": "antiferromagnetic", "kind_of_order_is_decided_in_this_method": true, "net_moment_μB_per_formula_unit": 0.0, "site_moments_μB": {"V": [1.78, -1.78]}, "with_spin_orbit": {"sizes_of_spin_moments_μB": {"V": 1.77}}, "without_it_on_the_same_k_points": {"sizes_of_spin_moments_μB": {"V": 1.78}}, "list_of_orders": [{"order": "the ground state's order (spins opposed in all of the V–V pairs at 4.24 Å, all at 6.03 Å and 1/3 at 7.36 Å)", "energy_meV_per_magnetic_atom": -16.0}, {"order": "spins opposed in all of the V–V pairs at 4.24 Å, none at 6.03 Å and 2/3 at 7.36 Å", "energy_meV_per_magnetic_atom": -10.8}, {"order": "parallel spins", "energy_meV_per_magnetic_atom": 0}, {"order": "spins opposed in none of the V–V pairs at 4.24 Å, all at 6.03 Å and 2/3 at 7.36 Å", "energy_meV_per_magnetic_atom": 5.7}]}, "structure": {"cell": {"a": 4.245, "b": 6.015, "c": 12.748}, "sites": [["V", "2a", 0, 0, 0], ["Ir", "4h", 0, 0.2441, 0.5], ["Ir", "8l", 0, 0.2531, 0.1686], ["Al", "2d", 0.5, 0, 0.5], ["Al", "4i", 0, 0, 0.3323], ["Al", "4j", 0.5, 0, 0.163]], "relaxed_in": "r²SCAN", "starting_structure": "a calculated one from the Alexandria database"}, "ground_state": {"method": "r²SCAN", "program": "dft", "energy_above_hull_meV_per_atom": 35}, "notes_on_the_results": {"notes": ["By their coarse meshes of k-points, the list's energies can be several meV off.", "Spins are opposed in all of the V–V pairs at 4.24 Å and in all at 6.01 Å. The spins form alternating (110) layers, 3.5 Å apart.", "This is the lowest state found from six collinear starts. The list's distances and energies, per V, are from rougher runs with fewer k-points, on the structure relaxed from parallel spins. With the two compared states relaxed and with the full k-points, this state lies 12.3 meV per V below parallel spins. The list leaves out further states, from +6.5 up."]}}